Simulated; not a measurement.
{"formula": "ZrGeO4", "space_group": "I4_1/a", "property": "point defect", "of": {"defect": "interstitial Ge"}, "method": {"name": "HSE06 supercell at one k-point, with the atoms held where r²SCAN left them after a search in PBEsol, and corrected for its size", "program": "VASP 6.6.1, with our DFT code for the band gap and the permittivities, and pydefect 0.10.1 for the correction", "known_error": "This sort of defect wasn't checked systematically, but donors' levels deeper than 0.1 eV were 0.3 eV from measured ones on average, and anion vacancies' 0.5 eV."}, "notes": ["Charges from +4 to 0 were calculated, in a supercell of 96 atoms whose images lie 9.7 Å apart. There, at one mean-value k-point, away from Γ, VASP relaxed 19 defect structures with PBEsol, and then, with r²SCAN, the best at each charge that the defect held. A relaxation stops, often at its first step in the second functional, once it is predicted to gain under 4 meV more in the first or 8 meV in the second, and that gain is counted. One that runs out of steps may have up to 50 meV left. The size correction (after Kumagai and Oba) uses a static permittivity of 14.5 to 18.4 by axis.", "Only its likeliest places were calculated, so a lower one may have been missed. Only the nearest neighbours are listed, so longer bonds may be left out.", "The remaining notes are on the crystal's structure and ground state.", "The gap in r²SCAN is typically 20 to 30% too narrow, by our tests."], "caution": "Some of these results are doubtful; see the notes after them.", "structure": {"origin_choice": 2, "cell": {"a": 4.872, "c": 10.595}, "sites": [["Zr", "4a", 0, 0.25, 0.125], ["Ge", "4b", 0, 0.25, 0.625], ["O", "16f", 0.172, 0.0166, 0.2935]], "relaxed_in": "r²SCAN", "starting_structure": "a measured one from the Crystallography Open Database"}, "values": {"host_band_gap_eV": 5.78, "stable_charges": [4, 2, 0], "further_charges_may_be_stable": true, "transition_levels": [{"charges": "+4/+2", "above_valence_band_eV": 3.68, "below_conduction_band_eV": 2.09}, {"charges": "+2/0", "above_valence_band_eV": 4.0, "below_conduction_band_eV": 1.78}]}, "ground_state": {"method": "r²SCAN", "program": "our DFT code", "energy_above_hull_meV_per_atom": 0, "magnetic_order": "none"}, "notes_on_the_results": {"notes": ["VASP then ran HSE06 on five of the defect's structures and on the perfect cell, with the atoms held. Those are the states that were stable in r²SCAN or might become so, and the hybrid hasn't tested any other charge. The valence-band top is the perfect cell's highest level, moved by r²SCAN's step from its k-point to the true top, and the gap of 5.8 eV is HSE06's by our DFT code.", "As the Fermi level rises through the gap, the defect's charge goes from +4 to +2, then 0. (+4/+2) lies 3.68 eV above the valence-band top and 2.09 eV below the conduction-band bottom. It takes more than one electron at once (negative U), and there the charge +3 lies 0.72 eV higher. (+2/0) lies 4.00 eV above the valence-band top and 1.78 eV below the conduction-band bottom. It takes more than one electron at once (negative U), and there the charge +1 lies 0.77 eV higher. No negative state was found to be stable in the gap.", "Counting from the valence-band top, the study from r²SCAN's energies, in the same gap, has (+4/+2) at 3.68 eV; (+2/0) at 3.98 eV.", "At a charge of +2, it has 5 O at 1.83 to 2.17 Å, and one Ge atom has moved 0.7 Å away from it. At a charge of 0, it has 2 O at 1.80 to 1.95 Å, and one O atom has moved 0.8 Å away from it. At a charge of +4, it has 6 O at 1.83 to 1.91 Å, and one Ge atom has moved 0.7 Å away from it.", "No run was made at a negative charge, since the search stops where PBEsol shows no level of the defect's own for more electrons, so such a state isn't ruled out.", "HSE06 often makes so wide a gap too narrow, by a few tenths of an eV or, in the widest, by over 2 eV, so levels may lie further from one edge or both than is given, and one just inside the true gap may be missed."]}, "run_times": {"this_property": ["Our DFT code, r²SCAN single point (12 atoms, 75 k-points): 4 s on 4 vCPUs (Intel Xeon).", "Our DFT code, HSE06 single point with band energies (12 atoms, 4×4×4 k-mesh, bands at 4 k-points): 38 s on 16 vCPUs (AMD EPYC).", "Our DFT code, r²SCAN single point with band energies (12 atoms, 147 k-points, bands at 4 k-points): 8 s on 4 vCPUs (AMD EPYC).", "Our DFT code, r²SCAN DFPT Γ-point phonons, permittivity and Born charges with their ground state (12 atoms, 75 k-points, further k-points of its own for the field's response): 14 s on 16 vCPUs (AMD EPYC).", "pydefect, finite-size charge corrections, 22 runs: 2 to 3 s each on 4 vCPUs (AMD EPYC), summing to 48 s.", "Its runs, timed or not, include those on the perfect crystal, and the semilocal search for the defect's structures."]}}